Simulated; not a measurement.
{"formula": "Au8Zn3In2", "space_group": "Cmmm", "property": "electric field gradients and quadrupole couplings", "method": {"name": "r²SCAN", "program": "dft", "known_error": "These runs use's own PAW data, which differ from the ground state's."}, "notes": ["The gradients are for atoms at rest. Vzz is the tensor's principal value of largest size. A coupling is the size of eQVzz/h, for the isotope's tabulated quadrupole moment Q (Stone, IAEA, INDC(NDS)-0833, 2021). A site's number counts its element's sites in the structure's order.", "Spin–orbit coupling is left out, which can move the gradients at and beside Au and In. In our tests it moved some heavy elements' by next to nothing, and Bi's in Bi₂Se₃ by over half."], "caution": "Some of these results are doubtful; see the notes after them.", "structure": {"cell": {"a": 7.913, "b": 15.456, "c": 4.077}, "sites": [["Au", "4i", 0, 0.1214, 0], ["Au", "4i", 0, 0.3806, 0], ["Au", "8q", 0.2434, 0.1133, 0.5], ["Zn", "2c", 0.5, 0, 0.5], ["Zn", "4g", 0.2351, 0, 0], ["In", "4j", 0, 0.2516, 0.5]], "relaxed_in": "r²SCAN", "starting_structure": "a calculated one from the Alexandria database"}, "values": {"sites": {"Au1": {"Vzz_1e21_V_per_m2": 16.7, "asymmetry": 0.07, "Vzz_axis": "along b", "isotope": "197Au", "quadrupole_coupling_size_MHz": 221, "highest_NQR_line_MHz": 110}, "Au2": {"Vzz_1e21_V_per_m2": 10.0, "asymmetry": 0.11, "Vzz_axis": "along b", "isotope": "197Au", "quadrupole_coupling_size_MHz": 133, "highest_NQR_line_MHz": 66.5}, "Au3": {"Vzz_1e21_V_per_m2": 13.4, "asymmetry": 0.3, "Vzz_axis": "at 65° to its shortest bond (to Zn)", "isotope": "197Au", "quadrupole_coupling_size_MHz": 178, "highest_NQR_line_MHz": 90.1}, "Zn1": {"Vzz_1e21_V_per_m2": 1.86, "asymmetry": 0.25, "isotope": "67Zn", "quadrupole_coupling_size_MHz": 5.5, "highest_NQR_line_MHz": 1.63}, "Zn2": {"Vzz_1e21_V_per_m2": -3.01, "asymmetry": 0.7, "isotope": "67Zn", "quadrupole_coupling_size_MHz": 8.88, "highest_NQR_line_MHz": 2.47}, "In": {"Vzz_1e21_V_per_m2": -9.17, "asymmetry": 0.56, "isotope": "115In", "quadrupole_coupling_size_MHz": 171, "highest_NQR_line_MHz": 27.8}}}, "ground_state": {"method": "r²SCAN", "program": "dft", "energy_above_hull_meV_per_atom": 60, "magnetic_order": "none"}, "notes_on_the_results": {"notes": ["At Au2, a coarser mesh of k-points changes the gradient by 8%.", "By Löwdin's projections in the DFT code, Au1's d orbitals hold 9.73 electrons, and dxy + dx²−y² − (dxz + dyz)/2 − dz² is −0.02, with z along the axis of Vzz; Au2's d orbitals hold 9.73 electrons, and dxy + dx²−y² − (dxz + dyz)/2 − dz² is 0.00, with z along the axis of Vzz; Au3's d orbitals hold 9.73 electrons, and dxy + dx²−y² − (dxz + dyz)/2 − dz² is −0.02, with z along the axis of Vzz. These counts move charge from anions to cations, so they compare only between sites with like neighbours, and to about 0.03 electron. A positive imbalance makes Vzz more positive, but uneven p orbitals, which aren't counted, often outweigh it.", "The gradient at Au1, Au2 and Au3 is less sure than the known error says. Those of linear gold(I) were 11 to 38% too small, and those of square-planar gold(III) up to 1.9 mm/s off, most of all where the measured one is near zero.", "At Zn1, Zn2 and In, a coarser mesh of k-points may change the gradient by up to a quarter, or by 0.04 × 10²¹ V/m² where it is small."]}, "run_times": {"this_property": ["r²SCAN single point with electric field gradients (13 atoms, 792 k-points): 2.5 min on 4 vCPUs (Intel Xeon).", "r²SCAN single point with electric field gradients on a coarser k-mesh as a check (13 atoms, 400 k-points): 42 s on 4 vCPUs (Intel Xeon).", "r²SCAN single point (13 atoms, 360 k-points): 30 s on 16 vCPUs (Intel Xeon).", "Together these used 21 vCPU-minutes."]}}